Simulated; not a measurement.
{"formula": "ZrPd6Au", "space_group": "P4/mmm", "property": "plasma frequency and Fermi velocity", "method": {"name": "r²SCAN", "program": "The DFT code and BoltzTraP2 26.3.1", "known_error": "In our tests on 28 metals, its plasma frequencies missed the measured ones by 13% in the median and were mostly too high, most of all in the magnets Fe and FeSn, at 1.7 and 2.6 times the measured."}, "notes": ["BoltzTraP2 interpolated the bands from 1024 irreducible k-points. The sums over the Fermi surface are at 300 K, without spin–orbit coupling. The plasma frequency is Drude's, unscreened. All electrons are taken to have one mean free path λ, which isn't calculated. Correlations that make electrons heavier are left out."], "values": {"plasma_frequency_eV": 4.33, "rms_fermi_velocity_1e5_m_per_s": 4.48, "resistivity_times_mean_free_path_1e-16_ohm_m2": 13.9, "lowest_plasma_frequency_eV": 3.9, "highest_plasma_frequency_eV": 4.53, "resistivity_times_mean_free_path_along_best_axis_1e-16_ohm_m2": 12.7, "resistivity_times_mean_free_path_along_worst_axis_1e-16_ohm_m2": 17.2}, "structure": {"cell": {"a": 5.617, "c": 4.005}, "sites": [["Zr", "1a", 0, 0, 0], ["Pd", "2f", 0, 0.5, 0], ["Pd", "4k", 0.248, 0.248, 0.5], ["Au", "1c", 0.5, 0.5, 0]], "relaxed_in": "r²SCAN", "starting_structure": "a calculated one from the Alexandria database"}, "ground_state": {"method": "r²SCAN", "program": "dft", "energy_above_hull_meV_per_atom": 1, "magnetic_order": "none"}, "notes_on_the_results": {"notes": ["The plasma frequency is 4.53 eV in the ab plane and 3.90 along c, with a root mean square of 4.33. On their own k-mesh, these sums have 0.56 states per eV and atom at the Fermi level.", "The resistivity times λ is 12.7 × 10⁻¹⁶ Ω m² in the ab plane and 17.2 along c, with a harmonic mean of 13.9."]}, "run_times": {"this_property": ["r²SCAN single point with band energies, 2 runs (8 atoms, 350 k-points): 16 s (bands at 70 k-points) and 20 s (bands at 164 k-points) on 4 vCPUs (AMD EPYC).", "r²SCAN single point with band energies, 5 runs (8 atoms, 350 k-points): from 10 s (bands at 392 k-points) to 18 s (bands at 1,024 k-points) on 16 vCPUs (AMD EPYC), summing to 66 s.", "BoltzTraP2, band interpolation and Boltzmann transport, 4 runs (8 atoms, 7 bands): from 8 s (392 irreducible k-points) to 14 s (70 irreducible k-points) on 4 vCPUs (Intel Xeon), summing to 44 s.", "Together these used 23 vCPU-minutes."]}}